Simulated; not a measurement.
{"formula": "TiNb3B4", "space_group": "Pmm2", "property": "surface energy and work function", "of": {"face": "(1 0 0)", "terminations": ["Nb2B2, with TiNbB2 at 1.57 Å beneath it as cut", "TiNbB2, with Nb2B2 at 1.57 Å beneath it as cut"]}, "method": {"name": "r²SCAN on a slab", "program": "dft", "known_error": "In our r²SCAN tests, work functions were 0.2 eV too low on average and up to 0.7 (37 faces of 16 crystals), and five elements' mean surface energies within 21% of measurement; compounds' are untested."}, "notes": ["The surface stress is rough: in our test on one face of a metal, it went from 0.8 to 1.9 N/m with the mesh and the thickness.", "The slab's two sides differ, so its energy and stress are their means, and any pair of numbers is in the order of the terminations.", "The slab is bare and stoichiometric. A learned potential (PET-OMat) chose its cut and starting positions, from which r²SCAN relaxed it, with its middle held. A reconstruction may have been missed, and no other thickness was tried."], "structure": {"cell": {"a": 3.136, "b": 3.281, "c": 8.707}, "sites": [["Ti", "1a", 0, 0, 0], ["Nb", "1b", 0, 0.5, 0.5], ["Nb", "1c", 0.5, 0, 0.2881], ["Nb", "1d", 0.5, 0.5, 0.7937], ["B", "1a", 0, 0, 0.7055], ["B", "1b", 0, 0.5, 0.199], ["B", "1c", 0.5, 0, 0.5892], ["B", "1d", 0.5, 0.5, 0.085]], "relaxed_in": "r²SCAN", "starting_structure": "a guess, made by putting other elements into another crystal's structure, and relaxing or resizing it with learned potentials", "slab": {"atoms": 32, "thickness_A": 12.5, "surface_cell": {"a": 3.28, "b": 8.71, "gamma": 90.0}}}, "values": {"mean_surface_energy_J_per_m2": 3.26, "work_function_eV": [3.57, 3.61], "mean_tensile_surface_stress_averaged_over_directions_N_per_m": 3.6, "outer_atoms_move_out_from_slab_middle_A": [{"Nb": -0.04, "B": -0.12}, {"Ti": -0.04, "Nb": -0.03, "B": -0.12}]}, "ground_state": {"method": "r²SCAN", "program": "dft", "energy_above_hull_meV_per_atom": 0, "magnetic_order": "none"}, "notes_on_the_results": {"notes": ["The cut breaks 21.0 Nb–B (2.40 Å), 21.0 Nb–Nb (2.92 to 3.14 Å), 10.5 Ti–Nb (2.89 to 2.96 Å), 7.0 B–B (1.86 to 1.87 Å), 7.0 Ti–B (2.39 Å) and 3.5 Ti–Ti (3.14 Å) bonds per nm², for the two new faces together."]}, "run_times": {"this_property": ["The learned potential PET-OMat, first guess at the structure, which DFT may not use (8 atoms): 11 s on 4 vCPUs (AMD EPYC).", "The learned potential PET-OMat, screening and relaxations of candidate slabs, 3 runs (at most 112 atoms): from 21 s (1 face) to 2.4 min (13 faces) on 16 vCPUs, summing to 3.5 min.", "r²SCAN relaxation in a fixed cell, 3 runs (cell with vacuum): from 26 s (16 atoms, 132 k-points, 4 steps) to 83 s (32 atoms, 60 k-points, 6 steps) on 16 vCPUs (Intel Xeon), summing to 2.8 min.", "r²SCAN single point, 6 runs: from 15 s (8 atoms, 2,520 k-points) to 74 s (32 atoms, 126 k-points, cell with vacuum) on 16 vCPUs (Intel Xeon), summing to 3.8 min.", "Together these used 2.7 vCPU-hours.", "These runs were for 3 cuts of its faces together."]}}